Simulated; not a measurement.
{"formula": "VFePt2", "space_group": "P4/mmm", "property": "relaxed structure and formation energy", "method": {"name": "r²SCAN", "program": "dft", "known_error": "On magnetic metals in our tests, it missed measured formation enthalpies by 0.08 eV per atom and volumes by 2% on average. Its competing phases and elements may have used any of our builds. Put on one zero, their energies agreed within 0.13 meV per atom in nine of ten, but about one magnetic run in fifty ended in another state."}, "notes": ["A learned potential took the relaxation's first steps, and DFT finished it. No distortion of lower symmetry was looked for, except any that an order of spins or orbitals brings, so the crystal may be unstable against one.", "The values with spin–orbit coupling rest on a further run, with no atom moved and the spins started along c. All the others leave it out.", "The hull is built from a list of measured and predicted phases of these elements, in the same method. Most of those were relaxed by a learned potential and then loosely by DFT, which in a few left the potential's cell as it was.", "In our tests the cohesive energies of 22 transition metals missed by 0.4 eV per atom on average, and a compound carries its elements' errors in proportion.", "The states at the Fermi level are averaged over about 0.1 eV.", "The formation energy is relative to bcc V, ferromagnetic bcc Fe and fcc Pt.", "r²SCAN puts the magnetic metals Cr, Fe and Co too low in energy beside many of their compounds, so one that has been made can seem unstable, most of all where that element is among its competing phases. In our tests, the formation energies of CoSb, Co₂P, Zr₂Co, HfCo₂, FeGe, FeSi and Cr₃Si lay about 0.1 to 0.2 eV per atom above measured ones, but those of Pt's alloys with Cr or Fe (CrPt₃, FePt, FePt₃ and Fe₃Pt) lay about as far below.", "r²SCAN can give a metal moments that are too large, or that the real one lacks, and can choose the wrong order."], "structure": {"cell": {"a": 2.712, "c": 7.587}, "sites": [["V", "1a", 0, 0, 0], ["Fe", "1b", 0, 0, 0.5], ["Pt", "2h", 0.5, 0.5, 0.2464]], "relaxed_in": "r²SCAN", "before_relaxation": {"source": "a calculated one from the Alexandria database", "space_group": "P4/mmm", "cell": {"a": 2.735, "c": 7.582}, "sites": [["V", "1a", 0, 0, 0], ["Fe", "1b", 0, 0, 0.5], ["Pt", "2h", 0.5, 0.5, 0.2475]]}}, "values": {"formation_energy_eV_per_atom": -0.491, "energy_above_hull_meV_per_atom": 59, "cohesive_energy_eV_per_atom": 5.67, "band_gap_eV": 0.0, "states_at_fermi_level_per_eV_per_atom": 0.56, "unenhanced_sommerfeld_coefficient_mJ_per_K2_per_mol_of_atoms": 1.33, "density_g_per_cm3": 14.79, "volume_Å3_per_atom": 13.95, "magnetic_order": "antiferromagnetic", "kind_of_order_is_decided_in_this_method": true, "net_moment_μB_per_formula_unit": 0.0, "formation_energy_with_spin_orbit_eV_per_atom": -0.484, "band_gap_with_spin_orbit_eV": 0.0, "states_at_fermi_level_with_spin_orbit_per_eV_per_atom": 0.56, "dimensions_of_bonding": 3, "is_polar": false, "nearest_neighbours_Å": {"V–Pt": 2.68, "Fe–Fe": 2.71}, "neighbours": {"V": "8 Pt at 2.68 Å and 4 V at 2.71 Å [cuboctahedron]", "Fe": "4 Fe at 2.71 Å and 8 Pt at 2.72 Å [cuboctahedron]", "Pt": "4 V at 2.68 Å, 4 Pt at 2.71 Å and 4 Fe at 2.72 Å [cuboctahedron]"}, "shortest_distances_of_other_pairs_Å": {"V–Fe": 3.79}, "lowest_mixture_of_other_formulas": [{"formula": "VFe5Pt6", "space_group": "Cmmm", "share_of_atoms": 0.6, "formation_energy_eV_per_atom": -0.417, "structure_is_from": "Alexandria"}, {"formula": "VPt", "space_group": "Pmma", "share_of_atoms": 0.4, "formation_energy_eV_per_atom": -0.678, "structure_is_from": "the Materials Project"}], "energy_above_that_mixture_meV_per_atom": 30}, "notes_on_the_results": {"notes": ["The crystal lies 59 meV per atom above another structure of this formula, one built by analogy with a form of VNiPt₂, in space group Pmmn. That structure has a formation energy of −0.550 eV per atom and 14.1 Å³ per atom, and is listed with 8 atoms in its primitive cell. On its own mesh of k-points, that structure's gap is zero in r²SCAN."]}, "run_times": {"relaxation_and_ground_state": ["The learned potential PET-OMat, first guess at the structure, which DFT may not use (4 atoms): 9 s on 4 vCPUs (Intel Xeon).", "r²SCAN single point, 14 runs: from 5 s (4 atoms, 588 k-points, light settings) to 32 s (8 atoms, 324 k-points, spin-polarised, light settings) on 4 vCPUs (Intel Xeon), summing to 3.0 min.", "r²SCAN single point, 5 runs (spin-polarised): from 14 s (8 atoms, 770 k-points) to 40 s (16 atoms, 192 k-points, light settings) on 16 vCPUs, summing to 2.2 min.", "r²SCAN relaxation (4 atoms, 726 k-points, spin-polarised, 4 steps): 12 s on 4 vCPUs (Intel Xeon).", "r²SCAN relaxation, 5 runs (spin-polarised): from 17 s (8 atoms, 770 k-points, 4 steps) to 37 s (16 atoms, 192 k-points, 6 steps) on 16 vCPUs, summing to 2.2 min.", "r²SCAN single point with band energies (8 atoms, 1,944 k-points, bands at 198 k-points, spin-polarised): 36 s on 16 vCPUs (Intel Xeon).", "r²SCAN single point with density of states (8 atoms, 162 k-points, 1,296-point k-mesh for the density of states, spin-polarised): 13 s on 16 vCPUs (Intel Xeon).", "r²SCAN+SOC single point with density of states (8 atoms, 162 k-points, 1,296-point k-mesh for the density of states): 34 s on 16 vCPUs (Intel Xeon).", "Together these used 1.8 vCPU-hours."]}}